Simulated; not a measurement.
{"formula": "ZrNiPdAl5", "space_group": "I4mm", "property": "optical response and colour of a metal", "method": {"name": "r²SCAN", "program": "dft", "known_error": "In our tests on 21 metals, its reflectance near 633 nm missed the measured one by 4 percentage points in the median, but by 19 to 28 in copper, TiN and AuAl₂, and in an earlier test by 38 in VN."}, "notes": ["The spectrum is that of independent particles, without local fields or spin–orbit coupling. The free electrons' damping isn't calculated, but taken as 0.1 eV. The transitions between bands are smeared by 0.1 eV, and their lifetimes, which would smooth peaks and dips, are left out.", "A reflectance is a flat surface's at normal incidence, and the colour is that of its mirror reflection in daylight. They and ε are means over polarisations. The film is free-standing and has that mean ε, and the sunlight is AM1.5G. The sphere is far smaller than the wavelength, and a value for a range is a mean over photon energy. The dip is the lowest clear local minimum from 390 to 750 nm, and its place is only rough.", "The lowest plasmon is taken as the first energy at which ε₁ rises through zero with an ε₂ under 2, or under 5 if that zero is sharp. The strongest peak of energy loss can lie far higher. Over 8 eV ε₁ often grazes zero, so the plasmon can be many eV wide, and another zero could have counted. Its energy hasn't been tested against measurement."], "structure": {"cell": {"a": 4.051, "c": 14.771}, "sites": [["Zr", "2a", 0, 0, 0], ["Ni", "2a", 0, 0, 0.2347], ["Pd", "2a", 0, 0, 0.7585], ["Al", "2a", 0, 0, 0.4973], ["Al", "4b", 0, 0.5, 0.1424], ["Al", "4b", 0, 0.5, 0.3561]], "relaxed_in": "r²SCAN", "starting_structure": "a calculated one from the Open Quantum Materials Database"}, "values": {"unscreened_plasma_energy_of_free_electrons_eV": 3.9, "least_unscreened_plasma_energy_over_polarisations_eV": 2.58, "polarisation_of_plasmon_and_onset": "across c", "lowest_plasmon_eV": 17.12, "interband_onset_eV": null, "reflectance_percent": {"450 nm": 50, "550 nm": 51, "633 nm": 55, "650 nm": 55}, "permittivity_at_633_nm": {"ε1": 2.6, "ε2": 24}, "dip_in_reflectance": {"wavelength_nm": 430, "reflectance_percent": 48}, "interband_ε2": {"0.5 eV": 27, "0.75 eV": 27, "1 eV": 31, "1.25 eV": 31, "1.5 eV": 27, "2 eV": 24, "3 eV": 17, "5 eV": 11}, "colour_CIELAB": {"L*": 77, "a*": 2, "b*": 3, "C*": 4}, "sunlight_absorbed_by_an_opaque_piece_percent": 45, "daylight_through_a_10_nm_film_percent": 22, "width_of_hyperbolic_range_eV": 0.0, "absorption_of_a_small_sphere_in_water_um2_per_um3": {"400 to 700 nm": 12, "700 to 1350 nm": 4.4}, "mean_interband_ε2_from_800_to_2500_nm": 29}, "ground_state": {"method": "r²SCAN", "program": "dft", "energy_above_hull_meV_per_atom": 16, "magnetic_order": "none"}, "notes_on_the_results": {"notes": ["The free electrons' plasma energy is 3.90 eV (4.4 across c and 2.6 along c). The plasmon is given for light polarised across c, where the crystal conducts best. That polarisation's ε₁ first rises through zero at 0.78 eV, but with an ε₂ of 25 that is too damped to count as a plasmon. The lowest zero that is sharp, or has little loss, is the plasmon at 17.12 eV.", "Up to 8 eV, the mean ε₂ of the transitions between bands has a local peak of 32 at 1.1 eV. For light polarised across c, the ε₂ of the transitions between bands is already over 1 at 0.3 eV, the lowest energy that is looked at, so no onset is given. A clear window, in which it stays under 1 just above the plasmon, is looked for only where the plasmon lies under 5 eV.", "At 633 nm, depending on the polarisation, it reflects 54% across c and 57% along c, a contrast of 4 points by the unrounded values.", "The absorption of a small sphere of it in water has no strong, clear peak between 0.5 and 5 eV, but rises to 51 μm² per μm³ by 5 eV. The sphere's plasmon needs ε₁ near −3.5 and a small ε₂.", "From 3.29 eV to 3.84 eV, ε₁ is negative for one polarisation and positive for another, and that is the widest of several such stretches. But to count as hyperbolic it has to be larger in size than ε₂ in both, and no such range is 0.05 eV wide. Within that stretch it comes nearest at 3.39 eV, where ε is 2.0 + 17i across c and −2.9 + 22i along c."]}, "run_times": {"this_property": ["r²SCAN single point with independent-particle optics (8 atoms, 512 k-points, 86 bands, k·p interpolation between the k-points): 64 s on 4 vCPUs (AMD EPYC)."]}}